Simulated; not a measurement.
{"formula": "Ag4TeS", "space_group": "Imma", "property": "a calculation that gave no result", "of": {"calculation": "the study of a defect", "settings": {"put": "vacancy", "on": "Te", "light": true}}, "method": {"name": "the study of a defect, for the crystal as relaxed in r²SCAN", "program": "dft"}, "notes": ["The remaining notes are on the crystal's structure and ground state.", "r²SCAN puts Cu's and Ag's filled d levels too high, so such a compound's gap is typically 0.6 to 1.1 eV too narrow, and can close."], "structure": {"cell": {"a": 6.335, "b": 6.827, "c": 12.325}, "sites": [["Ag", "8f", 0.2357, 0, 0], ["Ag", "8g", 0.25, 0.0371, 0.25], ["Te", "4e", 0, 0.25, 0.6309], ["S", "4e", 0, 0.25, 0.1199]], "relaxed_in": "r²SCAN", "starting_structure": "a calculated one from the Alexandria database"}, "ground_state": {"method": "r²SCAN", "program": "dft", "energy_above_hull_meV_per_atom": 53, "magnetic_order": "none"}, "notes_on_the_results": {"notes": ["The crystal has no gap in HSE06, so its defects have no levels."]}, "run_times": {"this_calculation": ["r²SCAN single point (12 atoms, 32 k-points): 9 s on 4 vCPUs (AMD EPYC).", "HSE06 single point with band energies (12 atoms, 75 k-points, bands at 4 k-points): 3.1 min on 16 vCPUs (AMD EPYC).", "HSE06 single point (12 atoms, 75 k-points): 91 s on 16 vCPUs (AMD EPYC).", "Together these used 74 vCPU-minutes."]}}